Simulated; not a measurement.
{"formula": "NpBrCl2", "space_group": "Cc", "property": "orbital make-up of the electronic states", "method": {"name": "r²SCAN+U (U = 1 eV on Np), with Löwdin's projections of the states", "program": "dft", "known_error": "We haven't tested it with a U on an f shell, and without a U another choice of orbitals often changes a share by 10 to 60% of itself, and typically moves a centre by 0.1 eV, or by 0.3 for an early metal's d and 0.7 for a metal's p."}, "notes": ["The DFT code projects the states on free atoms' orbitals, made orthogonal by Löwdin's method, and our own script averages over energy, so counts and shares are approximate.", "A shell's centre is the mean energy of the middle 80% of its filled states, over all its element's atoms, and its marks are the means around their 10% and 90% points. Its count includes its share of the bonds, so a formally empty shell has one too.", "Energies are from the valence-band top, and states are counted down to −12 eV, or −17 for Np 6d, Br 4p and Cl 3p. A shell may have gaps between its marks, so its centre is a mean and needn't be a level. Weight in a distant band can pull a mark far out, and the centre too.", "The U lowers the filled states of the shell that it acts on and raises the empty ones, so these figures depend on its size.", "In reality the 5f states of Np are much changed by spin–orbit coupling and by correlation, which are left out, so their figures are only a rough guide.", "The shares of the highest filled and the lowest empty state are means over any states that are degenerate with them. Those within 0.3 eV can differ, since a flatter band nearby can outweigh that state.", "The rest of the states lies in shells that aren't named, such as most elements' outer s, or in no orbital, as between the atoms. Most metals' empty p shells aren't projected on, so their neighbours' counts and shares take in part of that weight.", "The d shell of Np is wide enough to take in part of the neighbours' states, so its weight in the filled states can be too high.", "These states are calculated without spin–orbit coupling, which would split Br 4p.", "The remaining notes are on the crystal's structure and ground state.", "The ground state's moments on neptunium are the spins alone, without the orbital moments that spin–orbit coupling brings. The real moments on neptunium, and their order, may be quite different, or they may vanish.", "With spin–orbit coupling a gap in r²SCAN+U is usually too narrow, so it needn't be nearer the real one than the gap without.", "r²SCAN+U can choose the wrong magnetic order, or give one to a crystal that really has none."], "caution": "The crystal's structure or ground state is in some doubt; see the notes after the results.", "structure": {"cell": {"a": 6.877, "b": 11.929, "c": 7.381, "beta": 111.33}, "sites": [["Np", "4a", 0, 0.0929, 0], ["Br", "4a", 0.2529, 0.0814, 0.7581], ["Cl", "4a", 0.2544, 0.2477, 0.2528], ["Cl", "4a", 0.2747, 0.4313, 0.7392]], "relaxed_in": "r²SCAN+U (U = 1 eV on Np)", "starting_structure": "a calculated one from the Alexandria database"}, "values": {"filled_shells": {"Np 6d": {"electrons_per_atom": 1.6, "centre_eV": null, "lower_mark_eV": null, "upper_mark_eV": -2.7}, "Np 5f": {"electrons_per_atom": 4.2, "centre_eV": -0.57, "lower_mark_eV": -2.0, "upper_mark_eV": -0.2}, "Br 4p": {"electrons_per_atom": 5.3, "centre_eV": -2.6, "lower_mark_eV": -3.7, "upper_mark_eV": -2.0}, "Cl 3p": {"electrons_per_atom": 5.4, "centre_eV": -3.35, "lower_mark_eV": -4.4, "upper_mark_eV": -2.5}}, "shares_within_0.3_eV_of_the_valence_band_top_percent": {"Np 5f": 85, "Cl 3p": 8, "Br 4p": 6, "Np 6d": 1, "the rest": 1}, "shares_within_0.3_eV_of_the_conduction_band_bottom_percent": {"Np 5f": 92, "Np 6d": 4, "Cl 3p": 1, "Br 4p": 1, "the rest": 2}, "shares_of_the_highest_filled_state_percent": {"Np 5f": 79, "Cl 3p": 12, "Br 4p": 9}, "shares_of_the_lowest_empty_state_percent": {"Np 5f": 78, "Np 6d": 18, "Cl 3p": 1, "Br 4p": 1, "the rest": 3}, "other_spins_edge_below_the_valence_band_top_eV": 1.95, "other_spins_edge_above_the_conduction_band_bottom_eV": 0.77, "top_and_bottom_have_opposite_spins": false}, "ground_state": {"method": "r²SCAN+U", "program": "dft", "energy_above_hull_meV_per_atom": 87, "magnetic_order": "ferromagnetic", "kind_of_order_is_decided_in_this_method": false}, "notes_on_the_results": {"notes": ["Part of Np 6d lies far down, among the s bands, which pull its lower mark down to −15.3 eV, and can pull its centre too, which comes out at −5.30 eV, so neither is given as a value.", "The remaining notes are on the crystal's structure and ground state.", "The magnetic order is undecided, since the lowest states are too close to rank with confidence.", "The gap depends on the order: in r²SCAN+U and on the same k-points, another state, with opposed spins and no net moment, has a gap that is 0.33 eV wider.", "The electrons with a U may settle in several states, and this is the lowest that a search found in this cell."]}, "run_times": {"this_property": ["r²SCAN+U single point with density of states (8 atoms, 100 k-points, 800-point k-mesh for the density of states, spin-polarised): 2.1 min on 16 vCPUs (Intel Xeon)."]}}